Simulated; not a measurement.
{"formula": "Na2Ba", "space_group": "P6_3/mmc", "property": "optical response and colour of a metal", "method": {"name": "r²SCAN", "program": "dft", "known_error": "In our tests on 21 metals, its reflectance near 633 nm missed the measured one by 4 percentage points in the median, but by 19 to 28 in copper, TiN and AuAl₂, and in an earlier test by 38 in VN."}, "notes": ["The spectrum is that of independent particles, without local fields or spin–orbit coupling. The free electrons' damping isn't calculated, but taken as 0.1 eV. The transitions between bands are smeared by 0.1 eV, and their lifetimes, which would smooth peaks and dips, are left out.", "A reflectance is a flat surface's at normal incidence, and the colour is that of its mirror reflection in daylight. They and ε are means over polarisations. The film is free-standing and has that mean ε, and the sunlight is AM1.5G. The sphere is far smaller than the wavelength, and a value for a range is a mean over photon energy.", "The lowest plasmon is taken as the first energy at which ε₁ rises through zero with an ε₂ under 2, or under 5 if that zero is sharp. The strongest peak of energy loss can lie far higher."], "values": {"unscreened_plasma_energy_of_free_electrons_eV": 2.24, "least_unscreened_plasma_energy_over_polarisations_eV": 1.9, "polarisation_of_plasmon_and_onset": "across c", "lowest_plasmon_eV": 6.23, "interband_onset_eV": null, "reflectance_percent": {"450 nm": 63, "550 nm": 76, "633 nm": 76, "650 nm": 76}, "permittivity_at_633_nm": {"ε1": -8.8, "ε2": 4.4}, "interband_ε2": {"0.5 eV": 57, "0.75 eV": 45, "1 eV": 25, "1.25 eV": 16, "1.5 eV": 11, "2 eV": 4.1, "3 eV": 2.1, "5 eV": 0.46}, "plasmonic_quality_−ε1/ε2_at_633_nm": 2.0, "colour_CIELAB": {"L*": 89, "a*": -3, "b*": 9, "C*": 9}, "sunlight_absorbed_by_an_opaque_piece_percent": 27, "daylight_through_a_10_nm_film_percent": 64, "width_of_hyperbolic_range_eV": 0.0, "absorption_of_a_small_sphere_in_water_um2_per_um3": {"400 to 700 nm": 82, "700 to 1350 nm": 6.5}, "mean_interband_ε2_from_800_to_2500_nm": 29}, "structure": {"cell": {"a": 7.4, "c": 11.923}, "sites": [["Na", "2a", 0, 0, 0], ["Na", "6h", 0.1686, 0.3372, 0.25], ["Ba", "4f", "1/3", "2/3", 0.561]], "relaxed_in": "r²SCAN", "starting_structure": "a measured one from the Crystallography Open Database"}, "ground_state": {"method": "r²SCAN", "program": "dft", "energy_above_hull_meV_per_atom": 0, "magnetic_order": "none"}, "notes_on_the_results": {"notes": ["The free electrons' plasma energy is 2.24 eV (2.4 across c and 1.9 along c). The plasmon is given for light polarised across c, where the crystal conducts best. With the transitions between bands, the lowest plasmon lies at 6.23 eV, where that polarisation's ε₁ rises through zero and ε₂, with the free electrons' part, is 0.27. By axis, the lowest plasmons are: 6.23 eV across c and 6.13 eV (a zero at 0.53 eV is too damped) along c.", "For light polarised across c, the ε₂ of the transitions between bands is already over 1 at 0.3 eV, the lowest energy that is looked at, so no onset is given. But it falls under 1 higher up. Counting only energies below 5 eV, it stays there longest from 3.86 eV, and that stretch ends at 15.62 eV. A clear window, in which it stays under 1 just above the plasmon, is looked for only where the plasmon lies under 5 eV.", "At 633 nm, depending on the polarisation, it reflects 78% across c and 73% along c, a contrast of 5 points.", "Between 0.5 and 5 eV, a small sphere of it in water absorbs with its most prominent peak at 3.13 eV, where its cross-section for each volume is 164 μm² per μm³ and ε is −2.9 + 1.7i. The sphere's plasmon needs ε₁ near −3.5 and a small ε₂.", "From 6.14 eV to 6.22 eV, ε₁ is negative for one polarisation and positive for another, and that is the widest of several such stretches. But to count as hyperbolic it has to be larger in size than ε₂ in both, and no such range is 0.05 eV wide. Within that stretch it comes nearest at 6.19 eV, where ε is −0.02 + 0.28i across c and 0.02 + 0.29i along c."]}, "run_times": {"this_property": ["r²SCAN single point with independent-particle optics (12 atoms, 144 k-points, 165 empty bands): 36 min on 4 vCPUs (AMD EPYC)."]}}